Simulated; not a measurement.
{"formula": "Sr2Cu3Ga2", "space_group": "C2/m", "property": "orbital make-up of the electronic states", "method": {"name": "r²SCAN, with Löwdin's projections of the states", "program": "our DFT code", "known_error": "In our tests on 61 crystals, our DFT code and VASP agreed within 0.05 eV on a centre and 1 point on a share nine times in ten, but another choice of orbitals often changes a share by 10 to 60% of itself, and typically moves a centre by 0.1 eV, or by 0.3 for an early metal's d and 0.7 for a metal's p."}, "notes": ["Our DFT code projects the states on free atoms' orbitals, made orthogonal by Löwdin's method, and our own script averages over energy, so counts and shares are approximate.", "A shell's centre is the mean energy of the middle 80% of its filled states, over all its element's atoms, and its marks are the means around their 10% and 90% points. Its count includes its share of the bonds, so a formally empty shell has one too.", "Energies are from the Fermi level, and states are counted down to −12 eV, or −17 for Ga 4s and Ga 4p. A shell may have gaps between its marks, so its centre is a mean and needn't be a level. Weight in a distant band can pull a mark far out, and the centre too.", "Densities of states are of both spins, and are converged to about 5%, except beside narrow peaks and in dips. Those at the Fermi level are averaged over about 0.1 eV, so beside a steep edge they take in its tail.", "The rest of the states lies in shells that aren't named, such as most elements' outer s, or in no orbital, as between the atoms. Most metals' empty p shells aren't projected on, so their neighbours' counts and shares take in part of that weight.", "The empty d shell of Sr is projected on for the shares, and not for the counts.", "The d shell of Sr is wide enough to take in part of the neighbours' states, so its weight at the Fermi level can be too high."], "values": {"filled_shells": {"Cu 3d": {"electrons_per_atom": 9.8, "centre_eV": -3.1, "lower_mark_eV": -3.9, "upper_mark_eV": -2.4}, "Ga 4s": {"electrons_per_atom": 1.5, "centre_eV": -6.33, "lower_mark_eV": -8.4, "upper_mark_eV": -1.7}, "Ga 4p": {"electrons_per_atom": 3.0, "centre_eV": -2.33, "lower_mark_eV": -5.2, "upper_mark_eV": -0.3}}, "states_at_the_fermi_level_per_eV_per_atom": 0.5, "mean_states_per_eV_per_atom_in_ranges_from_the_fermi_level": {"−1.5 to 0 eV": 0.45, "−0.3 to 0 eV": 0.49, "0 to 0.3 eV": 0.51, "0 to 1.5 eV": 0.45}, "shares_at_the_fermi_level_percent": {"Ga 4p": 39, "Sr 4d": 37, "Cu 3d": 10, "Ga 4s": 1, "the rest": 12}, "states_at_the_fermi_level_per_eV_per_atom_of_its_element": {"Sr 4d": 0.64, "Cu 3d": 0.12, "Ga 4s": 0.024, "Ga 4p": 0.68}}, "structure": {"cell": {"a": 11.492, "b": 4.08, "c": 7.242, "beta": 119.98}, "sites": [["Sr", "4i", 0.3703, 0, 0.2451], ["Cu", "2a", 0, 0, 0], ["Cu", "4i", 0.163, 0, 0.4146], ["Ga", "4i", 0.3617, 0, 0.789]], "relaxed_in": "r²SCAN", "starting_structure": "a calculated one from the Alexandria database"}, "ground_state": {"method": "r²SCAN", "program": "our DFT code", "energy_above_hull_meV_per_atom": 94, "magnetic_order": "none"}, "notes_on_the_results": {"notes": ["Within 1.5 eV of the Fermi level the density of states, per eV and atom and averaged over about 0.1 eV, is highest (0.54) at −0.35 eV. Within 1.5 eV of the Fermi level it is lowest (0.36) at −1.10 eV."]}, "run_times": {"this_property": ["Our DFT code, r²SCAN single point with density of states, 2 runs (7 atoms, 10×10×10 k-mesh, 19×19×19 k-mesh for the density of states): 89 to 93 s each on 16 vCPUs (AMD EPYC).", "Of these, the runs added for the analysis of the shells (methods run: r²SCAN) used 25 vCPU-minutes.", "Of these, the runs added for the analysis of the Fermi level (methods run: r²SCAN) used 24 vCPU-minutes.", "A calculation may also rest on runs that weren't added for it."]}}